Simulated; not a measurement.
{"formula": "B13N2", "space_group": "R-3m", "property": "orbital make-up of the electronic states", "method": {"name": "r²SCAN, with Löwdin's projections of the states", "program": "our DFT code", "known_error": "In our tests on 61 crystals, our DFT code and VASP agreed within 0.05 eV on a centre and 1 point on a share nine times in ten, but another choice of orbitals often changes a share by 10 to 60% of itself, and typically moves a centre by 0.1 eV, or by 0.3 for an early metal's d and 0.7 for a metal's p."}, "notes": ["Our DFT code projects the states on free atoms' orbitals, made orthogonal by Löwdin's method, and our own script averages over energy, so counts and shares are approximate.", "A shell's centre is the mean energy of the middle 80% of its filled states, over all its element's atoms, and its marks are the means around their 10% and 90% points. Its count includes its share of the bonds, so a formally empty shell has one too.", "Energies are from the Fermi level, and states are counted down to −12 eV. A shell may have gaps between its marks, so its centre is a mean and needn't be a level. Weight in a distant band can pull a mark far out, and the centre too.", "Densities of states are of both spins, and are converged to about 5%, except beside narrow peaks and in dips. Those at the Fermi level are averaged over about 0.1 eV, so beside a steep edge they take in its tail.", "The rest of the states lies in shells that aren't named, such as most elements' outer s, or in no orbital, as between the atoms.", "The remaining notes are on the crystal's structure and ground state.", "r²SCAN can give a metal moments that are too large, or that the real one lacks, and can choose the wrong order."], "caution": "Some of these results are doubtful; see the notes after them.", "values": {"filled_shells": {"B 2p": {"electrons_per_atom": 1.8, "centre_eV": -6.75, "lower_mark_eV": -10.6, "upper_mark_eV": -3.9}, "N 2p": {"electrons_per_atom": 3.3, "centre_eV": -9.59, "lower_mark_eV": -11.5, "upper_mark_eV": -6.0}}, "states_at_the_fermi_level_per_eV_per_atom": 0.025, "mean_states_per_eV_per_atom_in_ranges_from_the_fermi_level": {"−1.5 to 0 eV": 0.044, "−0.3 to 0 eV": 0.037, "0 to 0.3 eV": 0.031, "0 to 1.5 eV": 0.16}, "shares_at_the_fermi_level_percent": {"B 2p": 78, "N 2p": 4, "the rest": 18}, "states_at_the_fermi_level_per_eV_per_atom_of_its_element": {"B 2p": 0.022, "N 2p": 0.007}}, "structure": {"cell": {"a": 5.479, "c": 12.407}, "sites": [["B", "3a", 0, 0, 0], ["B", "18h", 0.1094, 0.8906, 0.3873], ["B", "18h", 0.161, 0.839, 0.1423], ["N", "6c", 0, 0, 0.1149]], "relaxed_in": "r²SCAN", "starting_structure": "a calculated one from the Materials Project"}, "ground_state": {"method": "r²SCAN", "program": "our DFT code", "energy_above_hull_meV_per_atom": 139, "magnetic_order": "antiferromagnetic"}, "notes_on_the_results": {"notes": ["What a shell has below the lowest energy that is counted, as in the 2s bands of N, O and F, is left out, so its count can be short. That limit may run through a band here, so the marks and centres of B 2p and N 2p may depend on it.", "Within 1.5 eV of the Fermi level the density of states, per eV and atom and averaged over about 0.1 eV, is highest (0.26) at +1.45 eV. Unaveraged, it is under 0.002, as in a gap or a very light band, from about −3.33 to −0.78 eV.", "The remaining notes are on the crystal's structure and ground state.", "In its magnetic order, a distortion strains the crystal by up to 2.0% and shifts atoms by up to 0.05 Å, which is averaged out in the structure that is given."]}, "run_times": {"this_property": ["Our DFT code, r²SCAN single point with density of states (30 atoms, 8×8×8 k-mesh, 15×15×15 k-mesh for the density of states, spin-polarised): 3.5 min on 16 vCPUs (AMD EPYC)."]}}